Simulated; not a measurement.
{"formula": "Rh8PdPt2", "space_group": "C2/m", "property": "plasma frequency and Fermi velocity", "method": {"name": "r²SCAN", "program": "The DFT code and BoltzTraP2 26.3.1", "known_error": "In our tests on 28 metals, its plasma frequencies missed the measured ones by 13% in the median and were mostly too high, most of all in the magnets Fe and FeSn, at 1.7 and 2.6 times the measured."}, "notes": ["BoltzTraP2 interpolated the bands from 15940 irreducible k-points. The sums over the Fermi surface are at 300 K, without spin–orbit coupling. The plasma frequency is Drude's, unscreened. All electrons are taken to have one mean free path λ, which isn't calculated. Correlations that make electrons heavier are left out."], "values": {"plasma_frequency_eV": 6.69, "rms_fermi_velocity_1e5_m_per_s": 4.13, "resistivity_times_mean_free_path_1e-16_ohm_m2": 4.92, "lowest_plasma_frequency_eV": 6.28, "highest_plasma_frequency_eV": 7.14, "resistivity_times_mean_free_path_along_best_axis_1e-16_ohm_m2": 4.39, "resistivity_times_mean_free_path_along_worst_axis_1e-16_ohm_m2": 5.52}, "structure": {"cell": {"a": 13.825, "b": 3.834, "c": 6.071, "beta": 105.35}, "sites": [["Rh", "4i", 0.0892, 0, 0.4588], ["Rh", "4i", 0.1816, 0, 0.907], ["Rh", "4i", 0.3643, 0, 0.8211], ["Rh", "4i", 0.4559, 0, 0.276], ["Pd", "2a", 0, 0, 0], ["Pt", "4i", 0.2721, 0, 0.3595]], "relaxed_in": "r²SCAN", "starting_structure": "a calculated one from the Alexandria database"}, "ground_state": {"method": "r²SCAN", "program": "dft", "energy_above_hull_meV_per_atom": 32, "magnetic_order": "none"}, "notes_on_the_results": {"notes": ["The plasma frequency is 7.14 eV along b, 6.61 at 29° from the normal to the ab plane and 6.28 at 8° from [10−1], with a root mean square of 6.69. On their own k-mesh, these sums have 1.42 states per eV and atom at the Fermi level.", "The resistivity times λ is 4.39 × 10⁻¹⁶ Ω m² along b, 4.98 at 30° from the normal to the ab plane and 5.52 at 9° from [10−1], with a harmonic mean of 4.92."]}, "run_times": {"this_property": ["r²SCAN single point with band energies, 41 runs (11 atoms, 336 k-points): from 16 s (bands at 838 k-points) to 73 s (bands at 839 k-points) on 16 vCPUs, summing to 27 min.", "BoltzTraP2, band interpolation and Boltzmann transport, 4 runs (11 atoms, 13 bands): from 5 s (146 irreducible k-points) to 43 s (2,799 irreducible k-points) on 4 vCPUs (AMD EPYC), summing to 63 s.", "BoltzTraP2, band interpolation and Boltzmann transport, 2 runs (11 atoms, 13 bands): 2.4 min (7,676 irreducible k-points) and 16 min (15,940 irreducible k-points) on 32 vCPUs (AMD EPYC).", "Together these used 17 vCPU-hours."]}}